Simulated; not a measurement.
{"formula": "TlAgI2", "space_group": "I4/mcm", "property": "band gap", "method": {"name": "HSE06, without phonons or spin–orbit coupling, but for the values that name the coupling", "program": "dft", "known_error": "In our tests on ten halides of Tl or Pb, HSE06 without spin–orbit coupling missed the measured gap by 0.3 eV on average, either way."}, "notes": ["The change that spin–orbit coupling makes to the gap is from HSE06 made self-consistent with it.", "In our tests on five halides of Tl or Pb, HSE06's gap with the coupling was 0.4 to 1.0 eV narrower than the measured one.", "Coordinates of k are in the reciprocal axes of the conventional cell."], "caution": "The crystal's structure or ground state is in some doubt; see the notes after the results.", "structure": {"cell": {"a": 8.285, "c": 7.673}, "sites": [["Tl", "4a", 0, 0, 0.25], ["Ag", "4b", 0, 0.5, 0.25], ["I", "8h", 0.1821, 0.6821, 0]], "relaxed_in": "r²SCAN+rVV10", "starting_structure": "a measured one from the Crystallography Open Database"}, "values": {"band_gap_eV": 2.02, "gap_type": "direct", "valence_top_at": "zone-boundary point k = (1, 0, 0)", "conduction_bottom_at": "zone-boundary point k = (1, 0, 0)", "least_direct_gap_eV": 2.02, "band_gap_with_spin_orbit_eV": 1.71, "least_direct_gap_with_spin_orbit_eV": 1.71}, "ground_state": {"method": "r²SCAN+rVV10", "program": "dft", "energy_above_hull_meV_per_atom": 0, "band_gap_eV": 1.76, "band_gap_with_spin_orbit_eV": 1.45, "magnetic_order": "none"}, "notes_on_the_results": {"notes": ["The remaining notes are on the crystal's structure and ground state.", "Learned potentials relaxed some other structures of this formula and put them higher, and DFT didn't calculate them, so one may still be lower."]}, "run_times": {"this_property": ["HSE06 single point (8 atoms, 32 k-points): 11 s on 16 vCPUs (AMD EPYC).", "HSE06 single point with band energies (8 atoms, 3×3×3 k-mesh, bands at 1 k-point): 15 s on 16 vCPUs (AMD EPYC).", "HSE06+SOC single point with band energies (8 atoms, 3×3×3 k-mesh, bands at 1 k-point): 75 s on 32 vCPUs (AMD EPYC).", "Together these used 47 vCPU-minutes."]}}